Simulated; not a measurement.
{"series": "Guests making the same hops into vacancies of amorphous Ir₄₅Ta₅₅, in which only the guest changes", "guest": "Ga", "host": "amorphous Ir₄₅Ta₅₅", "what": "One Ga atom on a site of Ir or Ta, hopping into a vacancy of that site's element beside it. A real glass needn't diffuse by vacancies, which can close up, above all when it's warm.", "method": "Plane-wave PAW DFT in our DFT code, in neutral cells at the host's own lattice, with a Gaussian smearing of 0.1 eV and no vibrational terms. r²SCAN relaxed the atoms to about 0.025 eV/Å, and ran climbing-image elastic bands to 0.06, at the one k-point (¼, ¼, ¼) and without the program's default test that a top has only one unstable direction. Its energies are single points with a search for lower electronic states, on a shifted 2×2×2 mesh, with a smooth cutoff centred on 570 eV, and are extrapolated to no smearing. PBEsol and RPBE have the same structures, scaled to the host's volume in that functional, with no relaxation or search of their own, so a very low barrier can come out negative. They start from r²SCAN's state, or for a foreign guest from V to Ni afresh, with a moment on it.", "search": "The learned potential PET-MAD-S 1.6 tried 24 random vacancies, each with up to three of its nearest like atoms. 20 stayed open at both ends of a hop with a barrier, and each took its easiest such hop. r²SCAN ran 12 of them for the host's own atom, and these are among those that it confirmed. So they aren't a fair sample of all its sites, and probably favour that atom over a guest. A guest starts from that atom's band. The potential also relaxed three bowed paths for it, and r²SCAN ran the lowest that went another way, if that was about as low. Other neighbours' hops, and the vacancy's way back round the guest, weren't tried.", "definitions": "The substitution energy is that of exchanging a host atom for the guest, with both elements as reservoirs. It and the binding count from any lower state to which the host relaxed once its atom was put back (host_settled_by_eV). A vacancy's formation energy is against its own element too. The binding is positive where the guest makes the vacancy cheaper to form. The barrier is the path's top over its start. The activation over the host's own atom is the guest's barrier, less that atom's on the same hop and less the binding. An element's reference is its crystal, relaxed in each functional: orthorhombic (α) Ga; face-centred cubic Ir; body-centred cubic Ta. A rate is (kT/h) exp(−barrier/kT), with that prefactor assumed, for a guest that is already at the start. It ignores the hop back, and so is no rate of diffusion. Neighbours lie within 0.45 Å of the sum of the two covalent radii. Charges and volumes are Bader's, and are null where the program warned of unstable basins at or beside the guest, and for Be, whose charges proved erratic. Moments are Hirshfeld's, and in a host that is otherwise no magnet a small one on the cell alone may be an artefact. atoms_near lists those within 3.6 Å of the guest, by their x, y and z from it in Å. band is at the one k-point, and gives each image's distance of the guest from its start in Å, and its energy in eV. Of the other bands, an unfinished one was usually stopped as too high, so its top is no saddle, and one to no well ends under 0.05 eV below its top. band's_warnings are the program's own codes. estimated_change_at_a_relaxed_volume_eV comes from the pressures and the bulk modulus, and isn't included in any value.", "lab_check": "This missed its check. In 14 cases in glasses of metals alone, changes between guests in the main method's mean activation over the host's own atom were set against those in measured activation energies of diffusion (Hahn et al., 1987; Dörner and Mehrer, 1991; Sharma et al., 1994; Faupel et al., 2003). They were off by a mean of 0.28 eV, or 99% of their measured size, and 3 of the 6 over 0.3 eV had the right sign. No barrier, binding, substitution energy or vacancy's energy was checked by itself.", "known_errors": "Sites differ, and one guest's barriers in one host scatter by a median 60% of their mean. A missed path leaves a barrier too high. Twice as many bowed paths from another seed moved 48 barriers by a mean of 0.000 eV (0.0% of their mean size). Going from the one k-point to the mesh moved 1309 barriers of voids and vacancies by a mean of 0.05 eV (5% of their mean size), and a 3×3×3 mesh then moved 16 voids' barriers by a mean of 0.02 eV (1% of their mean size). VASP's r²SCAN, on the same structures, differed from 23 barriers by a mean of 0.005 eV (0.5% of their mean size). The test of a top's order left 13 voids' barriers unchanged, 12 of them in metallic glasses. Three more, in trial cells of nitrides, gave no comparison, as the repeat found a lower start. No larger cell was tried.", "the_host": {"cells": "3 periodic cells with no surface, chosen from four or five for a low energy and no strong Bragg peak, though so small a cell can be partly ordered or demixed. Learned potentials quenched them from the melt (NEP89, under 1 GPa, at about 40 and 100 K/ps; PET-MAD-S 1.6 at about 70 K/ps). The learned PET-MAD-S 1.6 annealed each briefly and kept whichever of 630 or more local disturbances, swaps of unlike atoms among them, lowered it, and r²SCAN relaxed it to about zero stress. Such a glass can still settle further, and a deposited film can be more porous, less pure or crystalline.", "atoms_in_a_cell": {"Ir": 45, "Ta": 55}, "in_r²SCAN_without_spin": {"density_g_cm3": 18.39, "one_cell's_rough_bulk_modulus_GPa": 260, "states_at_the_Fermi_level_per_eV_and_atom": 0.63, "mean_Bader_charges_e": {"Ir": -1.43, "Ta": 1.17}}}, "over_the_hops": {"on_Ir_sites": {"substitution_energy_eV": {"count": 2, "mean": {"r²SCAN": 0.49, "PBEsol": 0.38, "RPBE": 0.54}, "r²SCAN's_range": [0.36, 0.61], "r²SCAN's_standard_error": 0.13, "methods'_agreement_beyond_0.05_eV": {"on_each_member's_sign": {"agree": 2, "disagree": 0}, "on_each_pair's_order": {"agree": 1, "disagree": 0}}}, "binding_to_the_vacancy_eV": {"count": 2, "mean": {"r²SCAN": -0.09, "PBEsol": -0.11, "RPBE": -0.07}, "r²SCAN's_range": [-0.12, -0.07], "r²SCAN's_standard_error": 0.02, "methods'_agreement_beyond_0.05_eV": {"on_each_member's_sign": {"agree": 2, "disagree": 0}, "on_each_pair's_order": {"agree": 0, "disagree": 0, "too_close_to_tell": 1}}}, "barrier_eV": {"count": 2, "mean": {"r²SCAN": 0.82, "PBEsol": 0.8, "RPBE": 0.71}, "r²SCAN's_range": [0.59, 1.04], "r²SCAN's_standard_error": 0.23, "methods'_agreement_beyond_0.05_eV": {"on_each_member's_sign": {"agree": 2, "disagree": 0}, "on_each_pair's_order": {"agree": 1, "disagree": 0}}}, "activation_over_the_host's_own_atom_eV": {"count": 2, "mean": {"r²SCAN": -0.15, "PBEsol": -0.23, "RPBE": -0.2}, "r²SCAN's_range": [-0.15, -0.15], "r²SCAN's_standard_error": 0.0, "methods'_agreement_beyond_0.05_eV": {"on_each_member's_sign": {"agree": 2, "disagree": 0}, "on_each_pair's_order": {"agree": 0, "disagree": 0, "too_close_to_tell": 1}}}}, "on_Ta_sites": {"substitution_energy_eV": {"count": 2, "mean": {"r²SCAN": -0.12, "PBEsol": -0.15, "RPBE": 0.01}, "r²SCAN's_range": [-0.45, 0.21], "r²SCAN's_standard_error": 0.33, "methods'_agreement_beyond_0.05_eV": {"on_each_member's_sign": {"agree": 2, "disagree": 0}, "on_each_pair's_order": {"agree": 1, "disagree": 0}}}, "binding_to_the_vacancy_eV": {"count": 2, "mean": {"r²SCAN": -0.3, "PBEsol": -0.25, "RPBE": -0.21}, "r²SCAN's_range": [-0.47, -0.14], "r²SCAN's_standard_error": 0.17, "methods'_agreement_beyond_0.05_eV": {"on_each_member's_sign": {"agree": 2, "disagree": 0}, "on_each_pair's_order": {"agree": 1, "disagree": 0}}}, "barrier_eV": {"count": 2, "mean": {"r²SCAN": 0.13, "PBEsol": 0.1, "RPBE": 0.1}, "r²SCAN's_range": [0.07, 0.2], "r²SCAN's_standard_error": 0.07, "methods'_agreement_beyond_0.05_eV": {"on_each_member's_sign": {"agree": 1, "disagree": 0, "too_close_to_tell": 1}, "on_each_pair's_order": {"agree": 1, "disagree": 0}}}, "activation_over_the_host's_own_atom_eV": {"count": 2, "mean": {"r²SCAN": -0.11, "PBEsol": -0.09, "RPBE": -0.2}, "r²SCAN's_range": [-0.46, 0.24], "r²SCAN's_standard_error": 0.35, "methods'_agreement_beyond_0.05_eV": {"on_each_member's_sign": {"agree": 2, "disagree": 0}, "on_each_pair's_order": {"agree": 1, "disagree": 0}}}}}, "hops": [{"hop": 1, "cell": 1, "between_sites_of": "Ta", "doubts": ["Some of these results are doubtful; see the notes after them."], "barrier_eV": {"r²SCAN": 0.07, "PBEsol": 0.05, "RPBE": 0.05}, "end_over_start_eV": {"r²SCAN": 0.06, "PBEsol": 0.04, "RPBE": 0.07}, "substitution_energy_eV": {"r²SCAN": -0.45, "PBEsol": -0.45, "RPBE": -0.3}, "binding_to_the_vacancy_eV": {"r²SCAN": -0.47, "PBEsol": -0.42, "RPBE": -0.34}, "activation_over_the_host's_own_atom_eV": {"r²SCAN": 0.24, "PBEsol": 0.26, "RPBE": 0.13}, "barrier_of_the_host's_own_atom_eV": {"r²SCAN": 0.3, "PBEsol": 0.21, "RPBE": 0.27}, "vacancy's_formation_energy_with_no_guest_eV": {"r²SCAN": 1.76, "PBEsol": 1.9, "RPBE": 1.63}, "log10_of_the_hop's_rate_per_s": {"100 °C": {"r²SCAN": 12.0, "PBEsol": 12.2, "RPBE": 12.2, "spread": 0.2}, "400 °C": {"r²SCAN": 12.7, "PBEsol": 12.8, "RPBE": 12.7, "spread": 0.1}}, "in_r²SCAN": {"with_no_vacancy": {"distance_from_the_site_Å": 0.2, "neighbours": {"Ir": {"count": 5, "shortest_Å": 2.53, "mean_Å": 2.64}, "Ta": {"count": 6, "shortest_Å": 2.69, "mean_Å": 2.88}}, "charge_e": 0.1, "volume_Å³": 12.6, "moment_μB": 0.0}, "at_the_start": {"neighbours": {"Ir": {"count": 5, "shortest_Å": 2.54, "mean_Å": 2.75}, "Ta": {"count": 3, "shortest_Å": 2.78, "mean_Å": 2.86}}, "charge_e": 0.34, "volume_Å³": 14.8, "moment_μB": 0.0, "atoms_near": "Ir 1.16 1.88 -1.25; Ir 1.36 -2.25 -0.52; Ir -0.35 1.70 2.12; Ta -1.45 -2.20 0.88; Ir -1.33 2.45 -0.50; Ta -2.72 0.40 0.83; Ta 2.87 0.05 -0.61; Ir -0.23 -0.93 2.78; Ir 2.25 2.04 1.14; Ta -0.98 -2.73 -1.89; Ta 2.48 -0.04 2.59; Ir -3.09 -1.35 -1.23"}, "at_the_top": {"neighbours": {"Ir": {"count": 4, "shortest_Å": 2.52, "mean_Å": 2.75}, "Ta": {"count": 4, "shortest_Å": 2.88, "mean_Å": 2.99}}, "charge_e": 0.39, "volume_Å³": 14.9, "moment_μB": 0.0, "atoms_near": "Ir 1.56 1.95 -0.32; Ir 1.65 -2.19 0.32; Ir -0.94 2.58 0.41; Ta -0.97 -2.06 1.76; Ir -2.65 -1.21 -0.28; Ta -2.26 0.53 1.79; Ta -0.63 -2.70 -1.05; Ir -0.14 2.13 -2.29; Ta 3.16 0.07 0.34; Ir -2.76 1.35 -1.20; Ir -1.14 -1.06 -2.95; Ir 0.05 1.82 3.02"}, "moving_most_across_the_top": "the guest", "at_the_end": {"neighbours": {"Ir": {"count": 6, "shortest_Å": 2.55, "mean_Å": 2.81}, "Ta": {"count": 4, "shortest_Å": 2.88, "mean_Å": 3.05}}, "charge_e": 0.44, "volume_Å³": 14.4, "moment_μB": 0.0}, "jump_Å": 1.34, "neighbours_left_behind": 2, "other_atoms_that_moved_over_1_Å": [], "band": [[0.0, 0.0], [0.2, 0.01], [0.4, 0.03], [0.6, 0.06], [0.9, 0.09], [1.0, 0.09], [1.3, 0.07]], "moved_with_spin": false, "rise_in_the_cell's_pressure_from_start_to_top_GPa": -0.19, "estimated_change_at_a_relaxed_volume_eV": {"barrier": -0.02}}, "notes_on_the_results": {"doubts": ["The end lies under 0.05 eV below the top, on the band or in the single points, so the guest may fall straight back."]}}, {"hop": 2, "cell": 1, "between_sites_of": "Ta", "barrier_eV": {"r²SCAN": 0.2, "PBEsol": 0.14, "RPBE": 0.14}, "end_over_start_eV": {"r²SCAN": 0.12, "PBEsol": 0.07, "RPBE": 0.08}, "substitution_energy_eV": {"r²SCAN": 0.21, "PBEsol": 0.15, "RPBE": 0.32}, "binding_to_the_vacancy_eV": {"r²SCAN": -0.14, "PBEsol": -0.09, "RPBE": -0.07}, "activation_over_the_host's_own_atom_eV": {"r²SCAN": -0.46, "PBEsol": -0.45, "RPBE": -0.54}, "barrier_of_the_host's_own_atom_eV": {"r²SCAN": 0.8, "PBEsol": 0.68, "RPBE": 0.75}, "vacancy's_formation_energy_with_no_guest_eV": {"r²SCAN": 2.48, "PBEsol": 2.58, "RPBE": 2.29}, "log10_of_the_hop's_rate_per_s": {"100 °C": {"r²SCAN": 10.2, "PBEsol": 11.0, "RPBE": 11.0, "spread": 0.8}, "400 °C": {"r²SCAN": 11.6, "PBEsol": 12.1, "RPBE": 12.1, "spread": 0.5}}, "in_r²SCAN": {"with_no_vacancy": {"distance_from_the_site_Å": 0.2, "neighbours": {"Ir": {"count": 3, "shortest_Å": 2.63, "mean_Å": 2.65}, "Ta": {"count": 8, "shortest_Å": 2.67, "mean_Å": 2.85}}, "charge_e": -0.21, "volume_Å³": 13.8, "moment_μB": 0.0}, "at_the_start": {"neighbours": {"Ir": {"count": 4, "shortest_Å": 2.61, "mean_Å": 2.73}, "Ta": {"count": 7, "shortest_Å": 2.73, "mean_Å": 2.98}}, "charge_e": 0.14, "volume_Å³": 15.1, "moment_μB": 0.0, "atoms_near": "Ir 2.08 -0.66 -1.42; Ir -0.42 -1.02 2.40; Ta -1.80 1.66 -1.21; Ir -1.17 1.75 1.83; Ta 1.96 -1.64 1.18; Ir -0.44 -0.44 -2.81; Ta 0.69 2.81 0.49; Ta -2.75 -0.14 1.03; Ta 2.81 1.16 0.34; Ta 1.05 1.93 -2.21; Ta 1.41 0.93 2.79"}, "at_the_top": {"neighbours": {"Ir": {"count": 3, "shortest_Å": 2.65, "mean_Å": 2.66}, "Ta": {"count": 4, "shortest_Å": 2.81, "mean_Å": 2.92}}, "charge_e": 0.22, "volume_Å³": 16.0, "moment_μB": 0.0, "atoms_near": "Ir 0.07 -0.05 2.65; Ir -0.10 0.59 -2.58; Ir 2.34 0.60 -1.13; Ta 2.41 -0.51 1.35; Ta -2.36 0.87 1.34; Ta -2.57 -0.21 -1.54; Ta -1.29 2.60 -0.88; Ir 1.61 -2.87 0.09; Ta 1.93 -1.69 -2.27; Ir -0.66 2.70 2.07; Ir -1.08 -2.00 -2.77"}, "moving_most_across_the_top": "the guest", "at_the_end": {"neighbours": {"Ir": {"count": 4, "shortest_Å": 2.71, "mean_Å": 2.86}, "Ta": {"count": 6, "shortest_Å": 2.91, "mean_Å": 3.11}}, "charge_e": 0.24, "volume_Å³": 15.8, "moment_μB": 0.0}, "jump_Å": 1.98, "neighbours_left_behind": 7, "other_atoms_that_moved_over_1_Å": [], "band": [[0.0, 0.0], [0.1, 0.03], [0.3, 0.04], [0.7, 0.1], [1.1, 0.16], [1.4, 0.14], [2.0, 0.08]], "moved_with_spin": false, "rise_in_the_cell's_pressure_from_start_to_top_GPa": -0.22, "estimated_change_at_a_relaxed_volume_eV": {"barrier": -0.02}}}, {"hop": 3, "cell": 2, "between_sites_of": "Ir", "barrier_eV": {"r²SCAN": 1.04, "PBEsol": 1.06, "RPBE": 0.9}, "end_over_start_eV": {"r²SCAN": -0.36, "PBEsol": -0.14, "RPBE": -0.31}, "substitution_energy_eV": {"r²SCAN": 0.61, "PBEsol": 0.5, "RPBE": 0.65}, "binding_to_the_vacancy_eV": {"r²SCAN": -0.12, "PBEsol": -0.16, "RPBE": -0.08}, "activation_over_the_host's_own_atom_eV": {"r²SCAN": -0.15, "PBEsol": -0.23, "RPBE": -0.21}, "barrier_of_the_host's_own_atom_eV": {"r²SCAN": 1.31, "PBEsol": 1.44, "RPBE": 1.19}, "vacancy's_formation_energy_with_no_guest_eV": {"r²SCAN": 3.1, "PBEsol": 3.02, "RPBE": 2.92}, "log10_of_the_hop's_rate_per_s": {"100 °C": {"r²SCAN": -1.2, "PBEsol": -1.4, "RPBE": 0.7, "spread": 2.1}, "400 °C": {"r²SCAN": 5.3, "PBEsol": 5.2, "RPBE": 6.4, "spread": 1.2}}, "in_r²SCAN": {"with_no_vacancy": {"distance_from_the_site_Å": 0.1, "neighbours": {"Ir": {"count": 6, "shortest_Å": 2.56, "mean_Å": 2.76}, "Ta": {"count": 6, "shortest_Å": 2.76, "mean_Å": 2.84}}, "charge_e": 0.1, "volume_Å³": 12.8, "moment_μB": 0.0}, "at_the_start": {"neighbours": {"Ir": {"count": 3, "shortest_Å": 2.57, "mean_Å": 2.61}, "Ta": {"count": 6, "shortest_Å": 2.7, "mean_Å": 2.81}}, "charge_e": -0.23, "volume_Å³": 15.4, "moment_μB": 0.0, "atoms_near": "Ir -1.96 -1.62 0.34; Ir 1.05 2.28 0.63; Ir -0.05 -1.67 2.09; Ta 2.56 -0.52 0.68; Ta 0.88 1.74 -1.93; Ta 0.68 -2.67 -0.44; Ta -2.72 0.80 -0.08; Ta -1.31 -0.68 -2.49; Ta 0.76 0.65 2.75; Ir -1.33 2.18 2.00; Ir -1.26 2.93 -0.69"}, "at_the_top": {"neighbours": {"Ir": {"count": 1, "shortest_Å": 2.97, "mean_Å": 2.97}, "Ta": {"count": 6, "shortest_Å": 2.61, "mean_Å": 2.84}}, "charge_e": -0.42, "volume_Å³": 17.8, "moment_μB": 0.0, "atoms_near": "Ta 0.03 2.45 -0.90; Ta -0.08 -2.51 0.78; Ta 1.75 -0.35 1.95; Ta -2.25 -0.53 -1.42; Ir 0.21 2.41 1.71; Ta 2.16 -1.40 -1.80; Ir 2.12 1.39 -1.90; Ir -2.67 -1.33 1.42; Ta -0.02 0.16 -3.30; Ta 2.75 2.07 0.63"}, "moving_most_across_the_top": "the guest", "at_the_end": {"neighbours": {"Ir": {"count": 1, "shortest_Å": 2.73, "mean_Å": 2.73}, "Ta": {"count": 9, "shortest_Å": 2.64, "mean_Å": 2.83}}, "charge_e": -0.82, "volume_Å³": 17.7, "moment_μB": 0.0}, "jump_Å": 2.59, "neighbours_left_behind": 5, "other_atoms_that_moved_over_1_Å": [], "band": [[0.0, 0.0], [0.0, 0.0], [0.1, 0.04], [0.6, 0.43], [1.5, 0.98], [2.1, 0.7], [2.4, 0.39], [2.5, 0.01], [2.6, -0.14], [2.6, -0.3], [2.6, -0.42]], "moved_with_spin": false, "rise_in_the_cell's_pressure_from_start_to_top_GPa": 0.48, "estimated_change_at_a_relaxed_volume_eV": {"barrier": 0.02}}}, {"hop": 4, "cell": 3, "between_sites_of": "Ir", "barrier_eV": {"r²SCAN": 0.59, "PBEsol": 0.55, "RPBE": 0.51}, "end_over_start_eV": {"r²SCAN": 0.36, "PBEsol": 0.33, "RPBE": 0.33}, "substitution_energy_eV": {"r²SCAN": 0.36, "PBEsol": 0.27, "RPBE": 0.43}, "binding_to_the_vacancy_eV": {"r²SCAN": -0.07, "PBEsol": -0.07, "RPBE": -0.07}, "activation_over_the_host's_own_atom_eV": {"r²SCAN": -0.15, "PBEsol": -0.22, "RPBE": -0.19}, "barrier_of_the_host's_own_atom_eV": {"r²SCAN": 0.81, "PBEsol": 0.84, "RPBE": 0.77}, "vacancy's_formation_energy_with_no_guest_eV": {"r²SCAN": 2.31, "PBEsol": 2.32, "RPBE": 2.15}, "log10_of_the_hop's_rate_per_s": {"100 °C": {"r²SCAN": 4.9, "PBEsol": 5.5, "RPBE": 6.0, "spread": 1.1}, "400 °C": {"r²SCAN": 8.7, "PBEsol": 9.0, "RPBE": 9.3, "spread": 0.6}}, "in_r²SCAN": {"with_no_vacancy": {"distance_from_the_site_Å": 0.2, "neighbours": {"Ir": {"count": 3, "shortest_Å": 2.52, "mean_Å": 2.6}, "Ta": {"count": 7, "shortest_Å": 2.71, "mean_Å": 2.92}}, "charge_e": -0.04, "volume_Å³": 14.3, "moment_μB": 0.0}, "at_the_start": {"neighbours": {"Ir": {"count": 2, "shortest_Å": 2.52, "mean_Å": 2.53}, "Ta": {"count": 7, "shortest_Å": 2.73, "mean_Å": 2.91}}, "charge_e": -0.12, "volume_Å³": 15.5, "moment_μB": 0.0, "atoms_near": "Ir 0.07 -0.67 2.43; Ir -0.76 -1.29 -2.05; Ta -1.92 1.43 -1.31; Ta -0.79 1.94 1.78; Ta 0.70 0.90 -2.53; Ta 2.02 1.09 1.62; Ta -0.23 -2.78 0.46; Ta -2.90 0.16 1.31; Ir 2.50 1.88 -0.85; Ta 0.34 3.25 -0.44; Ta 3.42 -0.77 -0.31"}, "at_the_top": {"neighbours": {"Ir": {"count": 2, "shortest_Å": 2.51, "mean_Å": 2.8}, "Ta": {"count": 5, "shortest_Å": 2.63, "mean_Å": 2.79}}, "charge_e": -0.06, "volume_Å³": 15.9, "moment_μB": 0.0, "atoms_near": "Ir -1.92 -0.28 -1.60; Ta 2.61 0.22 0.32; Ta -1.55 -1.86 1.09; Ta -0.40 1.91 -2.06; Ta 1.12 -1.35 2.28; Ta 0.89 1.91 2.07; Ir 2.02 0.84 -2.17; Ir -1.11 0.37 2.91; Ir 1.36 2.84 -0.34; Ta 1.76 -1.95 -2.32; Ta -1.02 -2.78 -2.00; Ta 0.90 -3.47 -0.01"}, "moving_most_across_the_top": "the guest", "at_the_end": {"neighbours": {"Ir": {"count": 2, "shortest_Å": 2.55, "mean_Å": 2.67}, "Ta": {"count": 7, "shortest_Å": 2.64, "mean_Å": 2.85}}, "charge_e": -0.18, "volume_Å³": 15.7, "moment_μB": 0.0}, "jump_Å": 2.36, "neighbours_left_behind": 6, "other_atoms_that_moved_over_1_Å": [], "band": [[0.0, 0.0], [0.4, 0.08], [0.8, 0.3], [1.3, 0.59], [1.6, 0.64], [2.0, 0.52], [2.4, 0.42]], "moved_with_spin": false, "rise_in_the_cell's_pressure_from_start_to_top_GPa": 0.12, "estimated_change_at_a_relaxed_volume_eV": {"barrier": 0.0}}}], "run_times": ["r²SCAN relaxations and elastic bands in our DFT code, for a hop into a vacancy, 3 runs (99 atoms): 33 to 50 s each on one H200.", "searches for lower electronic states, and single points in r²SCAN, PBEsol and RPBE, in our DFT code, 6 runs (99 to 100 atoms): 58 to 162 s each on one H200.", "a search for paths on the learned potential PET-MAD-S 1.6, 4 runs (99 atoms): 286 to 802 s each on 4 vCPUs (AMD EPYC, Intel Xeon).", "r²SCAN relaxations and elastic bands in our DFT code, for a hop into a vacancy, 5 runs (99 atoms): 33 to 60 s each on one H100.", "searches for lower electronic states, and single points in r²SCAN, PBEsol and RPBE, in our DFT code, 9 runs (99 to 100 atoms): 58 to 188 s each on one H100.", "r²SCAN relaxations in our DFT code, of a guest on the host's site, 4 runs (100 atoms): 307 to 597 s each on 8 vCPUs (AMD EPYC 9755).", "r²SCAN relaxation of an element's crystal in our DFT code, 3 runs (1 to 4 atoms): 9 to 35 s each on 8 vCPUs (AMD EPYC, AMD EPYC 9755).", "PBEsol relaxation of an element's crystal in our DFT code, 3 runs (1 to 4 atoms): 7 to 36 s each on 8 vCPUs (AMD EPYC, AMD EPYC 9755).", "RPBE relaxation of an element's crystal in our DFT code, 3 runs (1 to 4 atoms): 7 to 27 s each on 8 vCPUs (AMD EPYC, AMD EPYC 9755)."]}